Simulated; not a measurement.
{"material": "amorphous SiO₂/largely crystalline HfO₂ with an oxide layer of 75% Te and 25% Dy", "family": "dipole layers between amorphous silica and largely crystalline hafnia", "design": {"dopant": "Te", "codopant": "Dy", "share": 25}, "added_cations_1e14_per_cm2": {"Dy": 1.81, "Te": 5.44}, "method": "Learned potentials made this structure. NEP89 quenched the two films, and PET-MAD relaxed them, and then, with every mass set to 25 u, melted the middle of the stack at 5000 K, held it at 3200 K for 4.5 ps, cooled it to 1400 K in 9 ps and then to 100 K, and relaxed it. r²SCAN in our DFT code at 500 eV (PAW, Γ point, dipole correction) then relaxed it for up to 12 steps, towards 0.12 eV/Å. Atoms tagged 0 stayed where the potentials put them, and those tagged 2 moved as one body. The undoped stacks' and crystalline oxides' values were calculated beforehand in our DFT code, with the same PAW files. A threshold shift is the vacuum step of a blank, which is the same stack with a layer of HfO₂, less this stack's. The learned potential is poor for open 4f shells, so it melted Y in place of Dy, and only the DFT relaxation tells the two apart. There Dy is trivalent, with its 4f electrons held in the core, so their levels are left out of the gap.", "check_against_measurements": "This method missed its check: for six elements, differences between mean shifts were 0.32 V off, where 0.25 was allowed and predicting no change gives 0.44. That supports a large change's direction, and not its size. The other quantities are unchecked. Measured with Dy alone, in other stacks: about −0.25 V from a 1 nm cap, of which an unknown share reached the interface (Van Elshocht et al., Journal of Vacuum Science and Technology B 27, 209, 2009). No measured shift was compared for Te.", "limits": "There is no silicon channel, gate metal or fixed charge, and the layer was put at the interface by hand. The potentials have no explicit long-range electrostatics. PET-MAD's energies favour large dipoles more than r²SCAN's do, so it probably exaggerates differences between layers. The slab's free faces can set its gap. The melt's height is fixed by an assumed volume for each oxide, which the added thickness mostly repeats.", "note": "This is one small glass. Its step scatters from glass to glass by 0.6 to 1.2 V, depending on the layer, so only the mean of many is a prediction. A state's shares are as our DFT code divides it among the atoms, and another division would give other shares.", "caution": "Some of these results are doubtful; see the notes after them.", "zero_of_the_shifts": "The blank only adds HfO₂ to HfO₂, which should shift nothing, yet its vacuum step lies 0.26 ± 0.05 V from that of the stack with no layer, for an unknown cause. So the zero of these shifts is unsure by about that much, and those from the blank were mostly more negative than the measured ones.", "threshold_shift_of_all_cells_V": {"mean": -0.775, "standard_error": 0.076, "cells": 127, "mean_from_the_stack_with_no_layer": -0.503}, "r2SCAN": {"vacuum_step_hafnia_less_silica_eV": -0.066, "slab_gap_eV": 3.61, "highest_filled_state_shares": {"Si": 0.0, "O": 0.96, "Hf": 0.04, "Te": 0.0, "Dy": 0.0}, "lowest_empty_state_shares": {"Si": 0.01, "O": 0.46, "Hf": 0.07, "Te": 0.45, "Dy": 0.0}, "threshold_shift_V": -1.767, "largest_force_left_eV_per_angstrom": 0.134, "dopants": {"Dy": {"effective_coordination_number": 5.73, "oxygen_bond_angstrom": 2.285, "share_of_its_oxygens_on_Si": 0.73, "share_of_its_oxygens_on_Hf": 0.27}, "Te": {"effective_coordination_number": 3.12, "oxygen_bond_angstrom": 1.912, "share_of_its_oxygens_on_Si": 0.28, "share_of_its_oxygens_on_Hf": 0.61}}, "Si_O_Si_bridges": 41, "oxygens_on_one_Si": 15, "O_O_bonds": 0}, "structure_from_the_learned_potentials": {"cell_angstrom": [10.5, 10.5, 30.0], "elements": "Si O O O O Si O Si O O O O O O O O Si O O O O Si Si O Si Si Si Si O O O O O O O O O Si O O O Si Si O O O Si O Si Si Si Si O O Si O O O O O O O Si Si O O Si Si O Si O O Hf O O O Hf O O Hf O Hf Hf Hf O O O Hf Hf Hf O O O O O O O O O O O Hf O Hf Hf O O O Hf Hf O Hf O Hf O O O O O Hf Hf O O O O O Hf O O O O Hf Hf O Hf O O O O O O O Hf Hf O Te O O O O O O Te O O Te Te O O Dy O Dy Te O Te O O", "tags": "11111001100110100000000001110111011111111100100110011011011010110000000121211111112121121212121212212222112111111121222221222111221221112222122211111111111111111111111", "positions_angstrom": [[1.731, 9.27, 11.269], [3.725, 4.302, 14.363], [7.123, 2.974, 13.712], [2.393, 7.811, 10.976], [4.269, 0.267, 10.555], [8.188, 0.898, 6.96], [1.486, 5.811, 5.311], [4.772, 1.185, 11.846], [4.865, 0.205, 13.17], [5.612, 6.841, 7.307], [10.018, 4.666, 8.57], [8.599, 5.758, 10.768], [0.784, 6.41, 12.379], [2.063, 1.444, 7.931], [8.834, 8.858, 10.352], [3.98, 1.221, 5.982], [5.26, 0.381, 6.553], [0.76, 6.857, 7.626], [5.217, 0.581, 8.153], [10.128, 4.132, 6.064], [8.543, 2.496, 7.286], [6.962, 6.324, 8.106], [1.515, 7.2, 6.22], [6.756, 0.891, 6.148], [4.861, 9.972, 9.261], [3.674, 9.664, 13.553], [9.654, 1.446, 11.302], [7.112, 2.877, 12.146], [9.312, 0.175, 5.985], [2.052, 4.357, 12.111], [6.364, 6.759, 11.908], [5.349, 5.568, 16.446], [3.102, 7.544, 6.434], [0.304, 9.107, 11.947], [3.877, 2.471, 12.23], [2.554, 9.988, 12.458], [6.271, 9.38, 9.851], [0.492, 1.945, 13.945], [1.718, 10.24, 9.977], [10.288, 1.397, 9.763], [6.327, 5.708, 9.451], [2.997, 3.517, 13.165], [1.259, 4.335, 6.024], [4.125, 8.691, 8.568], [1.434, 5.58, 9.985], [7.865, 5.227, 7.24], [2.407, 1.551, 6.3], [8.814, 0.236, 11.974], [2.084, 6.072, 11.478], [0.943, 5.465, 8.447], [9.067, 4.085, 7.319], [7.746, 9.137, 9.226], [6.511, 4.201, 11.478], [0.387, 9.993, 7.85], [9.221, 9.142, 11.87], [6.067, 8.486, 15.837], [1.448, 0.438, 5.604], [8.66, 2.748, 11.411], [4.284, 8.14, 13.316], [7.754, 7.709, 8.538], [0.393, 1.752, 12.299], [8.077, 10.421, 8.305], [7.041, 5.604, 10.923], [7.689, 3.962, 18.345], [0.643, 8.482, 5.667], [5.111, 9.277, 6.228], [0.287, 9.986, 6.226], [4.492, 8.036, 7.112], [2.027, 2.975, 5.567], [0.948, 0.635, 8.851], [1.867, 4.512, 7.527], [1.995, 2.553, 14.058], [8.563, 9.672, 23.151], [0.93, 1.388, 19.935], [4.682, 9.665, 24.637], [3.875, 4.34, 18.807], [9.503, 0.793, 20.296], [4.549, 2.522, 16.555], [6.024, 6.598, 20.519], [6.768, 6.816, 16.942], [6.891, 0.67, 15.82], [4.41, 7.876, 20.382], [0.728, 0.911, 24.248], [2.371, 2.974, 19.277], [7.448, 0.923, 22.868], [0.212, 7.606, 17.171], [8.48, 9.674, 21.063], [5.979, 0.918, 24.261], [7.576, 7.93, 20.449], [3.32, 6.156, 23.157], [3.303, 9.683, 21.002], [1.873, 9.658, 24.675], [9.046, 5.291, 13.443], [4.682, 6.16, 24.639], [3.557, 6.138, 21.013], [1.874, 6.156, 24.676], [8.872, 0.472, 18.463], [7.127, 6.172, 24.689], [1.877, 2.657, 24.675], [10.248, 5.276, 15.734], [4.732, 4.416, 22.674], [0.73, 7.909, 24.252], [4.728, 0.913, 22.676], [0.729, 4.408, 24.251], [3.764, 4.349, 16.419], [1.414, 10.269, 17.376], [4.685, 2.668, 24.63], [9.214, 3.7, 18.795], [5.879, 1.407, 17.364], [1.931, 10.133, 19.448], [8.041, 8.05, 18.476], [4.817, 0.751, 20.548], [6.146, 1.388, 19.335], [9.736, 4.409, 20.573], [9.975, 0.923, 22.664], [3.884, 2.763, 20.972], [9.979, 7.917, 22.668], [4.732, 7.908, 22.679], [9.932, 9.672, 24.622], [5.979, 4.418, 24.263], [8.565, 6.172, 23.157], [6.655, 4.134, 19.566], [7.45, 7.92, 22.871], [7.128, 2.669, 24.683], [7.125, 9.669, 24.68], [8.606, 8.204, 13.013], [4.936, 4.648, 20.478], [8.74, 6.21, 20.937], [2.201, 0.908, 22.86], [9.933, 6.166, 24.63], [8.875, 2.611, 21.076], [8.563, 2.672, 23.152], [3.318, 9.659, 23.158], [7.268, 2.933, 17.159], [9.57, 9.231, 17.797], [7.923, 6.65, 15.236], [9.977, 4.42, 22.668], [2.206, 7.907, 22.867], [7.45, 4.425, 22.873], [2.202, 4.408, 22.862], [1.108, 4.269, 20.119], [9.936, 2.668, 24.624], [5.981, 7.916, 24.266], [3.318, 2.66, 23.153], [0.705, 0.643, 14.944], [9.588, 6.864, 14.324], [2.361, 5.898, 16.646], [5.858, 9.308, 20.497], [0.115, 9.381, 19.586], [6.283, 1.63, 11.516], [4.578, 10.211, 17.334], [7.929, 5.325, 17.48], [2.257, 0.896, 16.094], [9.786, 2.787, 14.46], [3.763, 5.938, 11.633], [4.694, 7.573, 11.507], [7.259, 9.638, 14.864], [8.815, 9.234, 15.855], [3.103, 9.813, 15.043], [10.14, 4.67, 11.677], [5.278, 7.609, 18.283], [8.215, 3.988, 15.246], [0.624, 5.773, 17.344], [3.365, 1.084, 19.14], [4.014, 8.441, 17.101], [3.004, 8.424, 18.808], [2.024, 3.108, 17.308]]}, "structure_after_r2SCAN": {"cell_angstrom": [10.5, 10.5, 30.0], "elements": "Si O O O O Si O Si O O O O O O O O Si O O O O Si Si O Si Si Si Si O O O O O O O O O Si O O O Si Si O O O Si O Si Si Si Si O O Si O O O O O O O Si Si O O Si Si O Si O O Hf O O O Hf O O Hf O Hf Hf Hf O O O Hf Hf Hf O O O O O O O O O O O Hf O Hf Hf O O O Hf Hf O Hf O Hf O O O O O Hf Hf O O O O O Hf O O O O Hf Hf O Hf O O O O O O O Hf Hf O Te O O O O O O Te O O Te Te O O Dy O Dy Te O Te O O", "tags": "11111001100110100000000001110111011111111100100110011011011010110000000121211111112121121212121212212222112111111121222221222111221221112222122211111111111111111111111", "positions_angstrom": [[1.798, 9.239, 11.228], [3.901, 4.41, 14.205], [7.323, 3.086, 13.688], [2.452, 7.786, 10.916], [4.323, 0.274, 10.567], [8.188, 0.898, 6.96], [1.486, 5.811, 5.311], [4.858, 1.154, 11.87], [4.875, 0.188, 13.195], [5.612, 6.841, 7.307], [10.018, 4.666, 8.57], [8.672, 5.595, 10.783], [0.9, 6.402, 12.412], [2.063, 1.444, 7.931], [8.864, 8.874, 10.316], [3.98, 1.221, 5.982], [5.26, 0.381, 6.553], [0.76, 6.857, 7.626], [5.217, 0.581, 8.153], [10.128, 4.132, 6.064], [8.543, 2.496, 7.286], [6.962, 6.324, 8.106], [1.515, 7.2, 6.22], [6.756, 0.891, 6.148], [4.861, 9.972, 9.261], [3.71, 9.59, 13.553], [9.741, 1.455, 11.278], [7.21, 2.851, 12.136], [9.312, 0.175, 5.985], [2.13, 4.339, 12.045], [6.434, 6.657, 11.921], [5.641, 5.687, 16.277], [3.102, 7.544, 6.434], [0.366, 9.055, 11.889], [4.031, 2.505, 12.151], [2.62, 9.928, 12.421], [6.281, 9.382, 9.837], [0.649, 2.14, 13.807], [1.752, 10.238, 9.954], [10.301, 1.405, 9.723], [6.364, 5.709, 9.461], [3.16, 3.563, 13.06], [1.259, 4.335, 6.024], [4.125, 8.691, 8.568], [1.483, 5.59, 9.952], [7.865, 5.227, 7.24], [2.407, 1.551, 6.3], [8.908, 0.248, 11.954], [2.138, 6.065, 11.421], [0.943, 5.465, 8.447], [9.067, 4.085, 7.319], [7.75, 9.137, 9.216], [6.528, 4.097, 11.394], [0.387, 9.993, 7.85], [9.294, 9.168, 11.813], [6.252, 8.599, 15.724], [1.448, 0.438, 5.604], [8.738, 2.727, 11.389], [4.403, 8.099, 13.244], [7.754, 7.709, 8.538], [0.539, 1.678, 12.221], [8.077, 10.421, 8.305], [7.112, 5.516, 10.914], [7.818, 4.026, 18.191], [0.643, 8.482, 5.667], [5.111, 9.277, 6.228], [0.287, 9.986, 6.226], [4.492, 8.036, 7.112], [2.027, 2.975, 5.567], [0.948, 0.635, 8.851], [1.867, 4.512, 7.527], [2.198, 2.576, 13.968], [8.74, 9.703, 22.974], [1.113, 1.406, 19.898], [4.859, 9.696, 24.461], [3.952, 4.324, 18.598], [9.664, 0.84, 20.181], [4.573, 2.652, 16.431], [6.191, 6.65, 20.291], [7.023, 7.006, 16.923], [7.026, 0.812, 15.686], [4.578, 7.921, 20.151], [0.905, 0.942, 24.071], [2.504, 2.946, 19.221], [7.625, 0.954, 22.691], [0.44, 7.723, 16.996], [8.617, 9.727, 20.898], [6.156, 0.949, 24.085], [7.767, 7.964, 20.303], [3.497, 6.187, 22.98], [3.465, 9.68, 20.837], [2.05, 9.689, 24.499], [9.026, 5.591, 13.42], [4.859, 6.191, 24.462], [3.718, 6.192, 20.797], [2.052, 6.186, 24.499], [9.058, 0.583, 18.329], [7.304, 6.203, 24.513], [2.054, 2.688, 24.498], [10.437, 5.383, 15.635], [4.909, 4.447, 22.497], [0.907, 7.94, 24.076], [4.905, 0.944, 22.499], [0.906, 4.439, 24.075], [4.089, 4.558, 16.238], [1.36, 10.412, 17.34], [4.862, 2.699, 24.454], [9.339, 3.729, 18.631], [5.946, 1.522, 17.191], [2.059, 10.14, 19.354], [8.256, 8.144, 18.334], [4.999, 0.734, 20.369], [6.272, 1.459, 19.148], [9.876, 4.443, 20.406], [10.152, 0.954, 22.488], [3.983, 2.818, 20.791], [10.156, 7.948, 22.492], [4.909, 7.939, 22.502], [10.109, 9.703, 24.446], [6.156, 4.449, 24.087], [8.742, 6.203, 22.98], [6.761, 4.181, 19.393], [7.627, 7.951, 22.694], [7.305, 2.7, 24.507], [7.302, 9.7, 24.504], [8.672, 8.266, 12.976], [5.043, 4.688, 20.289], [8.904, 6.249, 20.751], [2.378, 0.939, 22.683], [10.111, 6.197, 24.453], [9.02, 2.652, 20.905], [8.74, 2.704, 22.976], [3.495, 9.69, 22.982], [7.357, 3.056, 16.972], [9.802, 9.41, 17.627], [8.202, 6.889, 15.294], [10.154, 4.451, 22.491], [2.383, 7.938, 22.69], [7.627, 4.456, 22.696], [2.379, 4.439, 22.685], [1.247, 4.282, 19.948], [10.113, 2.699, 24.448], [6.158, 7.946, 24.089], [3.495, 2.691, 22.977], [0.576, 1.08, 15.056], [9.764, 7.087, 14.255], [2.518, 5.85, 16.54], [6.009, 9.367, 20.332], [0.241, 9.405, 19.479], [6.407, 1.535, 11.626], [4.75, 10.298, 17.144], [8.097, 5.415, 17.379], [2.199, 1.177, 16.17], [10.078, 3.302, 13.91], [3.818, 5.912, 11.58], [4.8, 7.502, 11.48], [7.381, 9.781, 14.748], [8.963, 9.426, 15.709], [3.114, 9.64, 15.006], [10.204, 4.61, 11.932], [5.439, 7.744, 18.113], [8.412, 4.218, 15.157], [0.776, 5.908, 17.228], [3.511, 1.07, 18.983], [4.175, 8.557, 16.858], [3.148, 8.524, 18.57], [1.839, 2.741, 17.246]]}, "notes_on_the_results": {"known_limit": "Where our DFT code holds a lanthanide's 4f shell in the core, it uses pslibrary's PAW files with an added f projector. That projector was set by agreement with VASP, so a repeat in VASP isn't wholly independent. "}, "run_times": ["melt and quench of 2 cells with the learned potential PET-MAD, 64 runs (167 atoms): 2,079 to 9,464 s each on 4 vCPUs (AMD EPYC, Intel Xeon).", "r²SCAN relaxation in our DFT code, 127 runs (167 atoms): 166 to 764 s each on 16 vCPUs (AMD EPYC, Intel Xeon).", "HSE06 single point in our DFT code, 4 runs (167 atoms): 463 to 773 s each on 16 vCPUs (AMD EPYC)."]}